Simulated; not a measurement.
{"formula": "ZnS", "space_group": "P6_3mc", "property": "point defect", "of": {"defect": "Li on Zn's site", "site": ["Zn", "2b", "1/3", "2/3", 0.1249]}, "method": {"name": "HSE06 supercell at one k-point, with the atoms held where r²SCAN left them after a search in PBEsol, and corrected for its size", "program": "VASP 6.6.1, with our DFT code for the band gap and the permittivities, and pydefect 0.10.1 for the correction", "known_error": "Only two deep acceptors' levels were checked, which were 0.06 and 0.13 eV deeper than measured; it binds localised holes less deeply than our study in r²SCAN, by up to 2 eV in the widest gaps."}, "notes": ["This Li has no valence electron left to give once the defect's charge is −1, so at +1 the further holes are on the host's atoms, some of which may have formed a new bond. Only the nearest neighbours are listed, so longer bonds may be left out.", "The remaining notes are on the crystal's structure and ground state.", "The gap in r²SCAN is typically 20 to 30% too narrow, by our tests."], "caution": "Some of these results are doubtful; see the notes after them.", "structure": {"cell": {"a": 3.81, "c": 24.913}, "sites": [["Zn", "2a", 0, 0, 0], ["Zn", "2b", "1/3", "2/3", 0.1249], ["Zn", "2b", "1/3", "2/3", 0.3751], ["Zn", "2b", "1/3", "2/3", 0.75], ["S", "2a", 0, 0, 0.0937], ["S", "2b", "1/3", "2/3", 0.2186], ["S", "2b", "1/3", "2/3", 0.4688], ["S", "2b", "1/3", "2/3", 0.8438]], "relaxed_in": "r²SCAN", "starting_structure": "a measured one from the Crystallography Open Database"}, "values": {"host_band_gap_eV": 3.39, "stable_charges": null, "transition_levels": [{"charges": "+1/0", "above_valence_band_eV": null, "below_conduction_band_eV": null}, {"charges": "0/-1", "above_valence_band_eV": null, "below_conduction_band_eV": null}]}, "ground_state": {"method": "r²SCAN", "program": "our DFT code", "energy_above_hull_meV_per_atom": 0, "magnetic_order": "none"}, "notes_on_the_results": {"notes": ["Charges from +1 to −1 were calculated, in a supercell of 112 atoms whose images lie 10.1 Å apart. There, at one mean-value k-point, away from Γ, VASP relaxed ten defect structures with PBEsol, and then, with r²SCAN, the best at each charge that the defect held. A relaxation stops, often at its first step in the second functional, once it is predicted to gain under 4 meV more in the first or 8 meV in the second, and that gain is counted. One that runs out of steps may have up to 50 meV left. The size correction (after Kumagai and Oba) uses a static permittivity of 8.5 to 8.6 by axis. Of three sites it is on the one that is lowest at a charge of −1, by 0.00 and 0.01 eV in PBEsol. Its other charges were started only there, and on another site its levels may differ. Of the four sites that Zn has, only three were calculated.", "VASP then ran HSE06 on four of the defect's structures and on the perfect cell, with the atoms held. Those are the states that were stable in r²SCAN or might become so, and the hybrid hasn't tested any other charge. The valence-band top is the perfect cell's highest level, moved by r²SCAN's step from its k-point to the true top, and the gap of 3.4 eV is HSE06's by our DFT code.", "As the Fermi level rises through the gap, the defect's charge seems to go from +1 to 0, then −1. (+1/0) isn't settled: at a charge of 0, the study in r²SCAN, with self-interaction taken out, traps its hole, and the hybrid binds it less than that study does, and by under 0.6 eV if at all, on a structure from that study. The charge of +1 may not be stable at all, since the state at a charge of 0 may lie lower. (0/−1) isn't settled: at a charge of 0, the study in r²SCAN, with self-interaction taken out, traps its hole, and the hybrid binds it less than that study does, and by under 0.6 eV if at all, on a structure from that study. Whatever that state's energy, the charges +1 and −1 cross 0.15 eV above the valence-band top and 3.24 eV below the conduction-band bottom, so the acceptor level is at least that deep.", "Counting from the valence-band top, the study from r²SCAN's energies, in the same gap, has (0/−1) at 0.44 eV. That study's energy at a charge of 0 isn't plain r²SCAN's, whose self-interaction tends to spread a carrier. The trapped hole's energy is taken from its orbital, as calculated in the same structure without that carrier.", "At a charge of −1, it has 4 S at 2.36 Å, where Zn had 4 S at 2.33 Å. At a charge of +1, it has 4 S at 2.23 to 2.37 Å, where Zn had 4 S at 2.33 Å, and lies 0.5 Å off the site, and 2 S atoms have moved 0.9 Å off their sites.", "With self-interaction taken out, the study in r²SCAN traps a hole 0.44 eV from the valence-band top, at a charge of 0. Methods can differ by half an eV or more on such a carrier, even on one structure.", "These further numbers aren't settled. A state at a charge of 0 isn't counted, since a carrier is bound less than in r²SCAN with its self-interaction taken out. If it is counted, then by HSE06's own states, at +1, 0 and −1, (+1/0) lies 0.07 eV above the valence-band top, and (0/−1) lies 0.23 eV above the valence-band top.", "No starting structure put a second hole into the first one's distortion, so a state with two may lie lower than any here, which would deepen its level or add one.", "HSE06 often makes so wide a gap too narrow, by a few tenths of an eV or, in the widest, by over 2 eV, so levels may lie further from one edge or both than is given, and one just inside the true gap may be missed.", "Another form of this crystal is 1 meV per atom lower, so this one may be unstable to a distortion that this supercell can't hold."]}, "run_times": {"this_property": ["Our DFT code, r²SCAN single point (16 atoms, 36 k-points): 8 s on 4 vCPUs (Intel Xeon 6975P-C).", "Our DFT code, HSE06 single point (16 atoms, 36 k-points): 28 s on 16 vCPUs (AMD EPYC).", "Our DFT code, r²SCAN single point with band energies (16 atoms, 128 k-points, bands at 4 k-points): 19 s on 4 vCPUs (Intel Xeon 6975P-C).", "Our DFT code, r²SCAN DFPT Γ-point phonons, permittivity and Born charges with their ground state (16 atoms, 98 k-points, further k-points of its own for the field's response): 97 s on 16 vCPUs (AMD EPYC).", "pydefect, finite-size charge corrections, 18 runs: 2 to 6 s each on 4 vCPUs, summing to 60 s.", "Its runs, timed or not, include those on the perfect crystal, and the semilocal search for the defect's structures."]}}